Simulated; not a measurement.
{"material": "amorphous SiO₂/largely crystalline HfO₂ with an oxide layer of Yb", "family": "dipole layers between amorphous silica and largely crystalline hafnia", "design": {"dopant": "Yb", "codopant": null, "share": 50}, "added_cations_1e14_per_cm2": {"Yb": 7.26}, "method": "Learned potentials made this structure. NEP89 quenched the two films, and PET-MAD relaxed them, and then, with every mass set to 25 u, melted the middle of the stack at 5000 K, held it at 3200 K for 4.5 ps, cooled it to 1400 K in 9 ps and then to 100 K, and relaxed it. r²SCAN in VASP at 420 eV (PAW, Γ point, dipole correction) then relaxed it for up to 12 steps, towards 0.12 eV/Å. Atoms tagged 0 stayed where the potentials put them, and those tagged 2 moved as one body. A threshold shift is the vacuum step of a blank, which is the same stack with a layer of HfO₂, less this stack's. The learned potential is poor for open 4f shells, so it melted Lu in place of Yb, and only the DFT relaxation tells the two apart. There Yb is trivalent, with its 4f electrons held in the core, so their levels are left out of the gap. Our DFT code has no PAW file of Eu, Gd or Yb with 4f in the core, so VASP calculated these cells. The undoped ones are our DFT code's.", "check_against_measurements": "This method missed its check: for six elements, differences between mean shifts were 0.32 V off, where 0.25 was allowed and predicting no change gives 0.44. That supports a large change's direction, and not its size. The other quantities are unchecked. No measured shift was compared for Yb.", "limits": "There is no silicon channel, gate metal or fixed charge, and the layer was put at the interface by hand. The potentials have no explicit long-range electrostatics. PET-MAD's energies favour large dipoles more than r²SCAN's do, so it probably exaggerates differences between layers. The slab's free faces can set its gap. The melt's height is fixed by an assumed volume for each oxide, which the added thickness mostly repeats.", "note": "This is one small glass. Its step scatters from glass to glass by 0.6 to 1.2 V, depending on the layer, so only the mean of many is a prediction. A state's shares are of its weight inside VASP's PAW spheres, and another division would give other shares.", "zero_of_the_shifts": "The blank only adds HfO₂ to HfO₂, which should shift nothing, yet its vacuum step lies 0.26 ± 0.05 V from that of the stack with no layer, for an unknown cause. So the zero of these shifts is unsure by about that much, and those from the blank were mostly more negative than the measured ones.", "threshold_shift_of_all_cells_V": {"mean": -0.272, "standard_error": 0.088, "cells": 127, "mean_from_the_stack_with_no_layer": -0.004}, "r2SCAN": {"vacuum_step_hafnia_less_silica_eV": -0.686, "slab_gap_eV": 4.103, "highest_filled_state_shares": {"O": 0.94, "Si": 0.0, "Hf": 0.06, "Yb": 0.0}, "lowest_empty_state_shares": {"O": 0.17, "Si": 0.0, "Hf": 0.41, "Yb": 0.41}, "threshold_shift_V": -1.136, "largest_force_left_eV_per_angstrom": 0.165, "dopants": {"Yb": {"effective_coordination_number": 5.69, "oxygen_bond_angstrom": 2.216, "share_of_its_oxygens_on_Si": 0.38, "share_of_its_oxygens_on_Hf": 0.71}}, "Si_O_Si_bridges": 42, "oxygens_on_one_Si": 12, "O_O_bonds": 0}, "structure_from_the_learned_potentials": {"cell_angstrom": [10.5, 10.5, 29.0], "elements": "O O Si O O O O O O Si Si Si Si O O Si O Si O O O Si Si O O Si O O Si O O O O Si O Si Si O O Si O O O O O O O O Si O O O Si O O O O Si Si Si Si O Si Si O O O O O Si O O Hf O O Hf O Hf Hf O O O Hf Hf O O Hf O Hf O Hf O O O Hf O Hf O O O O O Hf O O O O O O O O O O O O O O O O Hf O O Hf Hf O O O Hf O O Hf Hf O O O Hf O O Hf Hf O Hf Hf Hf O O Yb O O Yb O O Yb Yb Yb O O O O Yb O Yb Yb O", "tags": "11001001010010001110111011101010100111100110100101100101011000010011101021212121212121112222221211111221222211121111211111121122221122221221212211111111111111111111", "positions_angstrom": [[9.539, 1.06, 12.701], [4.238, 8.492, 9.934], [0.344, 5.976, 6.254], [9.718, 9.804, 5.443], [3.301, 4.219, 9.836], [4.152, 6.838, 7.941], [7.251, 0.693, 5.327], [9.85, 3.521, 12.63], [0.529, 8.757, 7.562], [7.007, 9.028, 10.968], [0.458, 9.596, 8.934], [3.5, 6.407, 6.514], [5.875, 2.674, 12.273], [6.832, 5.11, 6.804], [0.654, 3.058, 7.986], [5.507, 4.121, 6.673], [7.018, 10.185, 9.829], [1.021, 6.18, 11.638], [8.005, 5.477, 9.242], [6.113, 8.684, 7.947], [0.991, 4.851, 10.726], [4.867, 3.928, 9.722], [7.066, 5.984, 10.434], [4.323, 5.068, 6.058], [5.171, 1.685, 13.336], [9.914, 8.608, 11.353], [7.442, 2.438, 12.011], [5.189, 3.599, 8.181], [0.384, 2.086, 9.304], [5.562, 2.706, 5.801], [5.623, 5.268, 10.27], [8.28, 10.356, 7.531], [5.846, 9.286, 11.995], [6.818, 10.139, 8.214], [4.544, 0.043, 5.411], [2.156, 3.724, 10.868], [6.739, 5.422, 13.31], [3.251, 9.25, 12.242], [9.708, 9.231, 9.87], [5.759, 1.071, 5.964], [3.595, 9.379, 7.561], [2.436, 6.976, 11.228], [5.689, 4.163, 13.023], [9.48, 6.137, 7.184], [2.682, 3.652, 12.378], [8.721, 3.647, 7.535], [3.735, 7.748, 5.552], [1.715, 9.172, 9.918], [0.486, 8.895, 5.927], [9.516, 2.222, 10.216], [10.208, 7.027, 11.227], [1.92, 6.02, 6.732], [4.563, 8.34, 8.366], [8.38, 8.916, 11.917], [1.916, 9.595, 5.483], [5.217, 2.738, 10.789], [0.292, 7.362, 5.358], [2.885, 8.532, 10.847], [4.0, 1.276, 14.439], [8.717, 0.44, 6.059], [3.476, 9.358, 5.933], [0.119, 4.393, 5.776], [10.071, 3.192, 6.77], [9.074, 2.36, 11.829], [9.642, 1.796, 6.058], [0.574, 0.648, 8.558], [1.583, 2.291, 10.374], [0.356, 9.224, 12.483], [4.228, 10.162, 14.778], [8.234, 5.179, 7.672], [6.928, 7.569, 10.285], [5.866, 0.78, 7.56], [6.657, 6.003, 22.146], [10.206, 5.967, 19.885], [4.908, 7.117, 21.855], [3.333, 8.08, 17.403], [6.656, 4.63, 23.618], [5.221, 4.414, 19.569], [1.409, 3.34, 23.246], [7.05, 3.343, 19.594], [3.159, 4.63, 23.617], [6.659, 5.847, 19.935], [8.408, 8.59, 23.242], [3.432, 3.867, 16.888], [1.41, 9.845, 21.659], [3.271, 7.482, 14.12], [8.474, 4.92, 19.497], [10.253, 0.871, 20.052], [3.157, 6.003, 22.144], [3.157, 9.88, 23.618], [10.158, 0.757, 22.142], [10.158, 4.633, 23.619], [3.158, 2.19, 23.673], [6.658, 7.439, 23.671], [1.638, 5.869, 19.06], [1.409, 4.594, 21.662], [9.762, 8.12, 16.705], [10.452, 6.13, 16.665], [1.858, 3.898, 18.316], [0.332, 0.303, 14.878], [1.257, 1.311, 17.983], [8.406, 4.595, 21.663], [8.408, 3.339, 23.246], [7.818, 7.734, 17.095], [10.158, 2.191, 23.67], [3.157, 7.439, 23.669], [4.908, 1.868, 21.856], [10.158, 7.442, 23.67], [7.589, 5.649, 11.953], [2.976, 4.739, 15.129], [10.448, 2.794, 15.695], [8.406, 9.844, 21.658], [6.602, 0.738, 19.996], [8.617, 1.651, 17.609], [5.802, 0.312, 17.401], [2.857, 1.09, 20.067], [8.407, 7.119, 21.854], [3.588, 9.716, 18.515], [8.67, 9.968, 16.064], [6.716, 9.391, 16.433], [5.226, 7.89, 16.624], [2.693, 6.099, 17.259], [1.194, 2.429, 19.596], [6.657, 0.754, 22.145], [5.06, 4.919, 17.529], [4.393, 2.746, 18.655], [10.157, 9.883, 23.612], [1.409, 8.59, 23.242], [4.907, 9.841, 21.661], [1.409, 1.871, 21.855], [8.332, 1.736, 19.504], [10.218, 0.884, 16.726], [4.909, 4.592, 21.66], [6.659, 2.189, 23.672], [6.658, 9.88, 23.617], [4.908, 8.587, 23.244], [3.38, 5.57, 19.976], [8.408, 1.87, 21.854], [3.157, 0.754, 22.146], [4.954, 8.638, 13.603], [1.407, 7.119, 21.853], [4.797, 0.792, 19.033], [10.157, 6.005, 22.146], [4.909, 3.338, 23.244], [7.558, 5.23, 14.714], [3.957, 2.268, 15.735], [3.582, 5.406, 13.249], [5.623, 6.579, 13.581], [1.979, 8.559, 16.111], [1.604, 6.532, 15.254], [6.772, 9.113, 14.485], [1.256, 5.885, 13.21], [0.685, 2.237, 13.749], [6.506, 6.111, 16.543], [1.92, 9.515, 14.031], [8.067, 4.937, 17.516], [9.786, 3.307, 19.56], [10.211, 8.075, 14.799], [10.462, 9.566, 17.847], [9.092, 9.772, 13.909], [2.538, 1.16, 13.756], [1.486, 9.878, 19.37], [9.298, 4.511, 15.908], [1.89, 7.825, 18.938]]}, "structure_after_r2SCAN": {"cell_angstrom": [10.5, 10.5, 29.0], "elements": "O O Si O O O O O O Si Si Si Si O O Si O Si O O O Si Si O O Si O O Si O O O O Si O Si Si O O Si O O O O O O O O Si O O O Si O O O O Si Si Si Si O Si Si O O O O O Si O O Hf O O Hf O Hf Hf O O O Hf Hf O O Hf O Hf O Hf O O O Hf O Hf O O O O O Hf O O O O O O O O O O O O O O O O Hf O O Hf Hf O O O Hf O O Hf Hf O O O Hf O O Hf Hf O Hf Hf Hf O O Yb O O Yb O O Yb Yb Yb O O O O Yb O Yb Yb O", "tags": "11001001010010001110111011101010100111100110100101100101011000010011101021212121212121112222221211111221222211121111211111121122221122221221212211111111111111111111", "positions_angstrom": [[9.363, 1.226, 12.628], [4.221, 8.487, 9.927], [0.344, 5.976, 6.254], [9.718, 9.804, 5.443], [3.193, 4.308, 9.634], [4.152, 6.838, 7.941], [7.251, 0.693, 5.327], [9.795, 3.667, 12.374], [0.529, 8.757, 7.562], [6.941, 9.06, 10.952], [0.458, 9.596, 8.934], [3.5, 6.407, 6.514], [5.794, 2.858, 12.207], [6.832, 5.11, 6.804], [0.654, 3.058, 7.986], [5.507, 4.121, 6.673], [6.963, 10.236, 9.83], [0.947, 6.26, 11.598], [7.969, 5.476, 9.232], [6.113, 8.684, 7.947], [0.922, 4.999, 10.595], [4.768, 4.034, 9.666], [7.007, 6.053, 10.374], [4.323, 5.068, 6.058], [5.156, 1.841, 13.281], [9.845, 8.708, 11.334], [7.342, 2.663, 11.836], [5.189, 3.599, 8.181], [0.351, 2.09, 9.285], [5.562, 2.706, 5.801], [5.542, 5.372, 10.204], [8.28, 10.356, 7.531], [5.76, 9.228, 11.973], [6.818, 10.139, 8.214], [4.544, 0.043, 5.411], [2.089, 3.873, 10.737], [6.707, 5.57, 13.285], [3.209, 9.387, 12.19], [9.67, 9.295, 9.835], [5.759, 1.071, 5.964], [3.595, 9.379, 7.561], [2.419, 7.033, 11.277], [5.624, 4.344, 12.978], [9.48, 6.137, 7.184], [2.67, 3.904, 12.227], [8.721, 3.647, 7.535], [3.735, 7.748, 5.552], [1.694, 9.164, 9.909], [0.486, 8.895, 5.927], [9.431, 2.22, 10.096], [10.157, 7.137, 11.204], [1.92, 6.02, 6.732], [4.563, 8.34, 8.366], [8.311, 8.992, 11.891], [1.916, 9.595, 5.483], [5.043, 2.88, 10.776], [0.292, 7.362, 5.358], [2.878, 8.579, 10.843], [3.926, 1.516, 14.339], [8.717, 0.44, 6.059], [3.476, 9.358, 5.933], [0.119, 4.393, 5.776], [10.071, 3.192, 6.77], [8.964, 2.483, 11.681], [9.642, 1.796, 6.058], [0.574, 0.648, 8.558], [1.501, 2.396, 10.389], [0.272, 9.385, 12.442], [4.089, 10.393, 14.685], [8.234, 5.179, 7.672], [6.924, 7.636, 10.195], [5.866, 0.78, 7.56], [6.576, 6.427, 21.883], [10.111, 6.398, 19.663], [4.827, 7.54, 21.592], [3.244, 8.443, 17.166], [6.574, 5.054, 23.355], [5.153, 4.82, 19.334], [1.328, 3.763, 22.983], [6.98, 3.767, 19.386], [3.078, 5.054, 23.354], [6.564, 6.259, 19.709], [8.327, 9.014, 22.978], [3.391, 4.16, 16.735], [1.329, 10.269, 21.396], [3.21, 7.659, 14.075], [8.389, 5.349, 19.298], [10.154, 1.3, 19.809], [3.075, 6.427, 21.88], [3.076, 10.304, 23.355], [10.077, 1.18, 21.879], [10.076, 5.057, 23.355], [3.077, 2.613, 23.409], [6.577, 7.863, 23.408], [1.526, 6.238, 18.777], [1.328, 5.018, 21.399], [9.693, 8.385, 16.671], [10.461, 6.406, 16.729], [1.794, 4.25, 18.08], [0.254, 0.545, 14.722], [1.182, 1.651, 17.756], [8.325, 5.018, 21.4], [8.327, 3.763, 22.982], [7.75, 8.043, 16.991], [10.077, 2.615, 23.407], [3.076, 7.863, 23.405], [4.827, 2.292, 21.592], [10.077, 7.866, 23.406], [7.51, 5.795, 11.907], [2.831, 4.95, 15.0], [10.406, 3.05, 15.492], [8.325, 10.268, 21.395], [6.544, 1.169, 19.756], [8.567, 2.104, 17.362], [5.748, 0.656, 17.232], [2.779, 1.487, 19.819], [8.326, 7.543, 21.591], [3.516, 10.064, 18.3], [8.598, 10.283, 15.972], [6.678, 9.711, 16.342], [5.149, 8.248, 16.382], [2.687, 6.467, 17.044], [1.1, 2.792, 19.343], [6.576, 1.178, 21.882], [5.011, 5.256, 17.288], [4.357, 3.107, 18.47], [10.076, 10.306, 23.348], [1.328, 9.014, 22.979], [4.826, 10.265, 21.398], [1.328, 2.295, 21.592], [8.25, 2.185, 19.26], [10.13, 1.182, 16.545], [4.828, 5.016, 21.397], [6.577, 2.613, 23.408], [6.577, 10.304, 23.354], [4.827, 9.011, 22.981], [3.284, 5.963, 19.713], [8.326, 2.294, 21.591], [3.076, 1.178, 21.883], [4.882, 8.812, 13.651], [1.326, 7.543, 21.59], [4.721, 1.142, 18.834], [10.076, 6.429, 21.883], [4.828, 3.762, 22.981], [7.604, 5.37, 14.62], [3.899, 2.524, 15.613], [3.517, 5.62, 13.165], [5.625, 6.73, 13.716], [1.81, 8.86, 15.935], [1.488, 6.791, 15.139], [6.712, 9.436, 14.402], [1.124, 5.981, 13.175], [0.596, 2.47, 13.587], [6.433, 6.45, 16.291], [1.86, 9.81, 13.905], [7.937, 5.32, 17.351], [9.717, 3.743, 19.273], [9.992, 8.214, 14.761], [10.358, 9.922, 17.712], [8.975, 9.965, 13.842], [2.482, 1.433, 13.609], [1.432, 10.242, 19.142], [9.27, 4.739, 15.912], [1.791, 8.186, 18.677]]}, "run_times": ["melt and quench of 2 cells with the learned potential PET-MAD, 64 runs (164 atoms): 2,050 to 5,884 s each on 4 vCPUs (AMD EPYC, Intel Xeon).", "r²SCAN relaxation in VASP, 128 runs (164 atoms): 921 to 14,231 s each on 16 vCPUs (AMD EPYC, Intel Xeon).", "HSE06 single point in VASP, 4 runs (164 atoms): 1,206 to 1,840 s each on 16 vCPUs (AMD EPYC)."]}